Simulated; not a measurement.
{"formula": "ZnSe", "space_group": "R3m", "property": "Bader charges", "method": {"name": "r²SCAN, with Bader's analysis of the density", "program": "our DFT code", "known_error": "In our tests on over 100 crystals, our DFT code's and VASP's mean charges of an element differed by 0.01 e in the median, and by about 0.3 e at most, in perchlorates, where our DFT code's match a calculation with all the electrons."}, "notes": ["A Bader charge is not an oxidation state: in a salt it's usually smaller, and in an alloy it also counts how the atoms share the space.", "Our own script averages the atoms' charges, and gives any maximum of the density on a bond between two like atoms of a non-metal or metalloid to those atoms.", "The remaining notes are on the crystal's structure and ground state.", "The gap in r²SCAN is typically 20 to 30% too narrow, by our tests."], "structure": {"cell": {"a": 4.001, "c": 49.239}, "sites": [["Zn", "3a", 0, 0, 0], ["Zn", "3a", 0, 0, 0.1334], ["Zn", "3a", 0, 0, 0.2668], ["Zn", "3a", 0, 0, 0.4001], ["Zn", "3a", 0, 0, 0.5335], ["Se", "3a", 0, 0, 0.0499], ["Se", "3a", 0, 0, 0.1833], ["Se", "3a", 0, 0, 0.3166], ["Se", "3a", 0, 0, 0.45], ["Se", "3a", 0, 0, 0.5834]], "relaxed_in": "r²SCAN", "starting_structure": "a calculated one from the Alexandria database"}, "values": {"mean_charges_e": {"Zn": 0.84, "Se": -0.84}, "mean_basin_volumes_Å3": {"Zn": 14.6, "Se": 30.9}}, "ground_state": {"method": "r²SCAN", "program": "our DFT code", "energy_above_hull_meV_per_atom": 0, "magnetic_order": "none"}, "run_times": {"this_property": ["Our DFT code, r²SCAN single point with Bader charges (10 atoms, 196 k-points): 22 s on 4 vCPUs (AMD EPYC)."]}}